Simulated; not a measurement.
{"formula": "Rb4MgF6", "space_group": "R-3c", "property": "effective masses", "method": {"name": "r²SCAN without spin–orbit coupling or phonons, as the bare bands' conductivity masses, averaged over each edge's carriers at 300 K", "program": "The DFT code and BoltzTraP2 26.3.1", "known_error": "We have no test on bands as narrow as its holes', whose masses depend strongly on the functional, and whose real carriers often hop as small polarons, while in our tests the electrons' masses of 12 semiconductors were 8% off HSE06's."}, "notes": ["A carrier's mass is the harmonic mean over directions.", "The distance to the next band is the least at one k-point, among the states within 0.1 eV of the edge.", "The remaining notes are on the crystal's structure and ground state.", "The gap of a halide in r²SCAN is typically 25 to 35% too narrow, by our tests."], "caution": "Some of these results are doubtful; see the notes after them.", "values": {"electron_mass_mₑ": 0.56, "electron_masses_by_direction_mₑ": {"in the ab plane": 0.56, "along c": 0.57}, "electron_density_of_states_mass_mₑ": 0.55, "effective_density_of_conduction_states_at_300_K_per_cm3": 1e+19, "conduction_bottom_at": "Γ", "distance_to_the_next_conduction_band_eV": 1.29, "hole_mass_mₑ": 21, "hole_masses_by_direction_mₑ": {"in the ab plane": 31, "along c": 13}, "hole_density_of_states_mass_mₑ": 19, "effective_density_of_valence_states_at_300_K_per_cm3": 2.1e+21, "valence_top_at": "Γ", "distance_to_the_next_valence_band_eV": 0.0}, "structure": {"cell": {"a": 10.404, "c": 13.243}, "sites": [["Rb", "6a", 0, 0, 0.25], ["Rb", "18e", 0.3623, 0, 0.25], ["Mg", "6b", 0, 0, 0], ["F", "36f", 0.0187, 0.1674, 0.4114]], "relaxed_in": "r²SCAN", "starting_structure": "a calculated one from the Alexandria database"}, "ground_state": {"method": "r²SCAN", "program": "dft", "energy_above_hull_meV_per_atom": 27, "magnetic_order": "none"}, "notes_on_the_results": {"notes": ["A check of the slopes at some points suggests that the interpolation makes the holes about 10% too heavy."]}, "run_times": {"this_property": ["r²SCAN single point with band energies, 5 runs (22 atoms, 3×3×3 k-mesh): from 5 s (bands at 23 k-points) to 23 s (bands at 320 k-points) on 16 vCPUs (AMD EPYC), summing to 73 s.", "BoltzTraP2, band interpolation and Boltzmann transport (22 atoms, 19 bands, 178 irreducible k-points): 5 s on 4 vCPUs (AMD EPYC).", "Together these used 20 vCPU-minutes."]}}